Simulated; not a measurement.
{"formula": "HfTi4Bi4", "space_group": "I4/m", "property": "surface energy and work function", "of": {"face": "(1 0 0)", "termination": "Bi, with Ti at 1.02 Å beneath it as cut"}, "method": {"name": "r²SCAN on a slab", "program": "dft", "known_error": "In our r²SCAN tests on four faces of Fe and Ni, work functions were 0.25 to 1.0 eV too low, and Fe's mean surface energy matched measurement; other magnets' are untested."}, "notes": ["The slab was started in the crystal's magnetic order, and no other was tried at the face.", "The surface stress is rough: in our test on one face of a metal, it went from 0.8 to 1.9 N/m with the mesh and the thickness.", "The moments are sizes, for each element's outermost atoms, however deep those lie. Each is within a sphere whose radius is about 0.4 of its atom's shortest bond, so a change in that bond at the face changes the value by that alone.", "The cut isn't flat, but goes round some atoms.", "The cut breaks 9.8 Ti–Bi (2.88 Å) bonds per nm², for the two new faces together.", "The slab is bare and stoichiometric. A learned potential (PET-OMat) chose its cut and starting positions, from which r²SCAN relaxed it. A reconstruction may have been missed, and no other thickness was tried.", "The values leave out spin–orbit coupling.", "The remaining notes are on the crystal's structure and ground state.", "r²SCAN can give a metal moments that are too large, or that the real one lacks, and can choose the wrong order."], "values": {"surface_energy_J_per_m2": 0.64, "work_function_eV": 4.04, "tensile_surface_stress_averaged_over_directions_N_per_m": 0.4, "outer_atoms_move_out_from_slab_middle_A": {"Bi": 0.01}, "moment_within_spheres_of_topmost_atoms_μB": {"Ti": 0.59, "Hf": 0.29}, "their_moment_within_spheres_in_the_crystal_μB": {"Ti": 0.88, "Hf": 0.34}}, "structure": {"cell": {"a": 10.719, "c": 3.816}, "sites": [["Hf", "2a", 0, 0, 0], ["Ti", "8h", 0.3118, 0.381, 0], ["Bi", "8h", 0.0614, 0.283, 0]], "relaxed_in": "r²SCAN", "starting_structure": "a calculated one, made by putting other elements into a structure from the Materials Project or the Crystallography Open Database and relaxing it with the learned potential PET-OMat", "slab": {"atoms": 18, "thickness_A": 10.7, "surface_cell": {"a": 3.82, "b": 10.72, "gamma": 90.0}}}, "ground_state": {"method": "r²SCAN", "program": "dft", "energy_above_hull_meV_per_atom": 4, "magnetic_order": "ferromagnetic"}, "run_times": {"this_property": ["The learned potential PET-OMat, first guess at the structure, which DFT may not use (9 atoms): 8 s on 4 vCPUs (Intel Xeon).", "The learned potential PET-OMat, screening and relaxations of candidate slabs, 3 runs (at most 96 atoms): from 19 s (1 face) to 3.6 min (14 faces) on 16 vCPUs, summing to 4.8 min.", "r²SCAN relaxation in a fixed cell, 3 runs (spin-polarised, cell with vacuum): from 66 s (18 atoms, 40 k-points, 5 steps) to 3.4 min (36 atoms, 30 k-points, 4 steps) on 16 vCPUs, summing to 5.8 min.", "r²SCAN single point, 2 runs (spin-polarised): 3.0 min (9 atoms, 945 k-points) and 4.9 min (18 atoms, 105 k-points, cell with vacuum) on 4 vCPUs.", "r²SCAN single point, 3 runs (spin-polarised): from 51 s (18 atoms, 90 k-points, cell with vacuum) to 4.4 min (36 atoms, 60 k-points, cell with vacuum) on 16 vCPUs, summing to 8.0 min.", "r²SCAN single point (9 atoms, 1,200 k-points, spin-polarised): 6 s on one H100 GPU.", "Together these used 5.5 vCPU-hours and 6 s of an H100.", "These runs were for 3 cuts of its faces together."]}}